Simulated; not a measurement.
{"formula": "Er5Co4Si14", "space_group": "P2_1/c", "property": "orbital make-up of the electronic states", "method": {"name": "r²SCAN, with Löwdin's projections of the states", "program": "our DFT code", "known_error": "In our tests on 61 crystals, our DFT code and VASP agreed within 0.05 eV on a centre and 1 point on a share nine times in ten, but another choice of orbitals often changes a share by 10 to 60% of itself, and typically moves a centre by 0.1 eV, or by 0.3 for an early metal's d and 0.7 for a metal's p."}, "notes": ["Our DFT code projects the states on free atoms' orbitals, made orthogonal by Löwdin's method, and our own script averages over energy, so counts and shares are approximate.", "A shell's centre is the mean energy of the middle 80% of its filled states, over all its element's atoms, and its marks are the means around their 10% and 90% points. Its count includes its share of the bonds, so a formally empty shell has one too.", "Energies are from the Fermi level, and states are counted down to −12 eV, or −17 for Er 5d and Si 3p. A shell may have gaps between its marks, so its centre is a mean and needn't be a level. Weight in a distant band can pull a mark far out, and the centre too.", "Densities of states are of both spins, and are converged to about 5%, except beside narrow peaks and in dips. Those at the Fermi level are averaged over about 0.1 eV, so beside a steep edge they take in its tail.", "The rest of the states lies in shells that aren't named, such as most elements' outer s, or in no orbital, as between the atoms. Most metals' empty p shells aren't projected on, so their neighbours' counts and shares take in part of that weight.", "The d shell of Er is wide enough to take in part of the neighbours' states, so its weight in the filled states and at the Fermi level can be too high.", "The remaining notes are on the crystal's structure and ground state.", "Er is calculated as trivalent, with its 4f electrons held in the core, so their moment and levels are left out. Its PAW file is pslibrary's, regenerated with an added f projector that was set by agreement with VASP.", "r²SCAN can give a metal moments that are too large, or that the real one lacks, and can choose the wrong order."], "caution": "The crystal's structure or ground state is in some doubt; see the notes after the results.", "values": {"filled_shells": {"Er 5d": {"electrons_per_atom": 2.4, "centre_eV": -3.13, "lower_mark_eV": -8.3, "upper_mark_eV": -0.5}, "Co 3d": {"electrons_per_atom": 8.0, "centre_eV": -2.22, "lower_mark_eV": -4.1, "upper_mark_eV": -0.9}, "Si 3p": {"electrons_per_atom": 2.8, "centre_eV": -3.83, "lower_mark_eV": -8.5, "upper_mark_eV": -1.1}}, "states_at_the_fermi_level_per_eV_per_atom": 0.29, "mean_states_per_eV_per_atom_in_ranges_from_the_fermi_level": {"−1.5 to 0 eV": 0.53, "−0.3 to 0 eV": 0.35, "0 to 0.3 eV": 0.23, "0 to 1.5 eV": 0.27}, "shares_at_the_fermi_level_percent": {"Er 5d": 32, "Co 3d": 30, "Si 3p": 30, "the rest": 8}, "states_at_the_fermi_level_per_eV_per_atom_of_its_element": {"Er 5d": 0.43, "Co 3d": 0.5, "Si 3p": 0.14}}, "structure": {"cell": {"a": 12.331, "b": 7.755, "c": 7.686, "beta": 98.72}, "sites": [["Er", "2a", 0, 0, 0], ["Er", "4e", 0.3635, 0.2476, 0.3419], ["Er", "4e", 0.3638, 0.7491, 0.3391], ["Co", "4e", -0.0003, 0.1277, 0.6286], ["Co", "4e", 0.2483, -0.0002, 0.0601], ["Si", "4e", 0, 0.1638, 0.3364], ["Si", "4e", 0.1763, 0.2261, 0.5495], ["Si", "4e", 0.1764, 0.7259, 0.0373], ["Si", "4e", 0.1766, 0.0059, 0.7683], ["Si", "4e", 0.1769, 0.506, 0.8175], ["Si", "4e", 0.4388, 0.0003, 0.1077], ["Si", "4e", 0.4442, 0.0004, 0.614]], "relaxed_in": "r²SCAN", "starting_structure": "a measured one from the Crystallography Open Database"}, "ground_state": {"method": "r²SCAN", "program": "our DFT code", "energy_above_hull_meV_per_atom": 0, "magnetic_order_without_4f_moments": "ferromagnetic", "kind_of_order_is_decided_in_this_method": false}, "notes_on_the_results": {"notes": ["Within 1.5 eV of the Fermi level the density of states, per eV and atom and averaged over about 0.1 eV, is highest (0.87) at the lower end of that range. Within 1.5 eV of the Fermi level it is lowest (0.22) at +0.15 eV.", "The remaining notes are on the crystal's structure and ground state.", "The magnetic order is undecided, since the lowest states are too close to rank with confidence."]}, "run_times": {"this_property": ["Our DFT code, r²SCAN single point with density of states (46 atoms, 75 k-points, 486-point k-mesh for the density of states, spin-polarised): 10 min on 16 vCPUs (AMD EPYC)."]}}